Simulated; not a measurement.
{"formula": "TlBiS2", "space_group": "R-3m", "property": "relaxed structure and ground state", "method": {"name": "r²SCAN0", "program": "dft", "in_general": "The crystal is relaxed with density functional theory in a plane-wave PAW code, using r²SCAN0, a hybrid of r²SCAN with a quarter of exact exchange, with spin. DFT starts from a learned potential's guess (PET-MAD or PET-OMat) where that lies near the starting structure, and from the starting structure too where the guess goes far. A few collinear magnetic orders are tried wherever a moment survives, and the relaxation keeps the starting symmetry unless such an order lowers it. All this is at 0 K, for perfectly ordered crystals, without zero-point energy, spin–orbit coupling, a Hubbard U or long-range dispersion forces. Here r²SCAN relaxes each crystal first and searches its magnetic orders. r²SCAN0 then relaxes it again on a coarser k-mesh, and its energy is corrected to the usual mesh by the change that r²SCAN shows between the two. In HSE06, where we tested it, that leaves an error of about 2 meV per atom in an insulator, and up to 20 in a metal. Where both functionals give a crystal no moments and a gap of over 0.15 eV, and r²SCAN shows that the coarser mesh displaces its structure, that is corrected in the same way.", "caveats": ["Spin–orbit coupling, which is left out, may narrow this gap. In our tests on 266 insulators with bismuth, pooled over methods from PBE and r²SCAN to hybrids and G₀W₀, it took 0.45 eV off the gap in the median, and up to 1.7."]}, "values": {"volume_Å3_per_atom": 27.14, "density_g_per_cm3": 7.3, "formation_energy_eV_per_atom": -0.462, "band_gap_eV": 1.74, "least_direct_gap_eV": 1.74, "magnetic_order": "none"}, "structure": {"cell": {"a": 4.103, "c": 22.339}, "sites": [["Tl", "3a", 0, 0, 0], ["Bi", "3b", 0, 0, 0.5], ["S", "6c", 0, 0, 0.236]], "relaxed_in": "r²SCAN0", "starting_structure": "a measured one from the Crystallography Open Database", "before_relaxation": {"space_group": "R-3m", "cell": {"a": 4.104, "c": 21.872}, "sites": [["Tl", "3a", 0, 0, 0], ["Bi", "3b", 0, 0, 0.5], ["S", "6c", 0, 0, 0.2376]]}}, "measured": ["Measured at 295 K: a = 4.104 Å and c = 21.872 Å (Teske and Bensch, Acta Crystallographica E, 2006; COD 2209681). The relaxed volume is 2.1% larger. In the measured cell, the relaxed fractional coordinates put every atom within 0.04 Å of its measured place."], "notes_on_the_results": {"notes": ["Relaxed TlBiS₂: space group R-3m, 4 atoms in the primitive cell, 27.14 Å³ per atom, 7.30 g/cm³", "Neighbours: Tl has 6 S at 3.22 Å [TlS₆ octahedron, angles 79 to 101°]. Bi has 6 S at 2.83 Å [BiS₆ octahedron]. S has 3 Bi at 2.83 Å and 3 Tl at 3.22 Å.", "Formation energy: −0.462 eV per atom, from hcp Tl (space group P6_3/mmc), rhombohedral Bi (space group R-3m) and orthorhombic S₈ (space group Fddd).", "Magnetism: no moments.", "r²SCAN had relaxed the crystal to 27.32 Å³ per atom.", "Band gap (r²SCAN0): 1.74 eV, direct, at Γ. Spin–orbit coupling, which is left out, may narrow this gap. In our tests on 266 insulators with bismuth, pooled over methods from PBE and r²SCAN to hybrids and G₀W₀, it took 0.45 eV off the gap in the median, and up to 1.7. On this structure r²SCAN's gap is 0.77 eV, and direct."]}, "run_times": {"this_calculation": ["r²SCAN single point, 3 runs (4 atoms): from 3 s (81 k-points) to 4 s (392 k-points) on 4 vCPUs, summing to 11 s.", "r²SCAN relaxation, 2 runs (4 atoms): 5 s (196 k-points, 4 steps) and 8 s (392 k-points, 5 steps) on 4 vCPUs (Intel Xeon).", "r²SCAN0 relaxation (4 atoms, 81 k-points, 4 steps): 10 s on 16 vCPUs (AMD EPYC).", "r²SCAN single point with band energies, 2 runs (4 atoms, 242 k-points): 3 s (bands at 14 k-points) and 6 s (bands at 150 k-points) on 4 vCPUs (AMD EPYC).", "r²SCAN0 single point (4 atoms, 196 k-points): 8 s on 16 vCPUs (AMD EPYC).", "r²SCAN0 single point with band energies (4 atoms, 196 k-points, bands at 1 k-point): 11 s on 16 vCPUs (AMD EPYC).", "Together these used 9.9 vCPU-minutes."]}}